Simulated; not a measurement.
{"formula": "Ni2GaP", "space_group": "P2_1/c", "property": "orbital make-up of the electronic states", "method": {"name": "r²SCAN, with Löwdin's projections of the states", "program": "our DFT code", "known_error": "In our tests on 61 crystals, our DFT code and VASP agreed within 0.05 eV on a centre and 1 point on a share nine times in ten, but another choice of orbitals often changes a share by 10 to 60% of itself, and typically moves a centre by 0.1 eV, or by 0.3 for an early metal's d and 0.7 for a metal's p."}, "notes": ["Our DFT code projects the states on free atoms' orbitals, made orthogonal by Löwdin's method, and our own script averages over energy, so counts and shares are approximate.", "A shell's centre is the mean energy of the middle 80% of its filled states, over all its element's atoms, and its marks are the means around their 10% and 90% points. Its count includes its share of the bonds, so a formally empty shell has one too.", "Energies are from the Fermi level, and states are counted down to −12 eV, or −17 for Ga 4s, Ga 4p and P 3p. A shell may have gaps between its marks, so its centre is a mean and needn't be a level. Weight in a distant band can pull a mark far out, and the centre too.", "Densities of states are of both spins, and are converged to about 5%, except beside narrow peaks and in dips. Those at the Fermi level are averaged over about 0.1 eV, so beside a steep edge they take in its tail.", "The rest of the states lies in shells that aren't named, such as most elements' outer s, or in no orbital, as between the atoms. Most metals' empty p shells aren't projected on, so their neighbours' counts and shares take in part of that weight."], "structure": {"cell": {"a": 6.822, "b": 5.624, "c": 5.176, "beta": 90.39}, "sites": [["Ni", "4e", 0.0954, 0.1985, 0.4954], ["Ni", "4e", 0.3391, 0.6929, 0.0076], ["Ga", "4e", 0.3837, 0.1101, 0.1958], ["P", "4e", 0.1302, 0.5653, 0.3122]], "relaxed_in": "r²SCAN", "starting_structure": "a calculated one from the Alexandria database"}, "values": {"filled_shells": {"Ni 3d": {"electrons_per_atom": 8.8, "centre_eV": -2.73, "lower_mark_eV": -4.7, "upper_mark_eV": -1.4}, "Ga 4s": {"electrons_per_atom": 1.3, "centre_eV": -6.95, "lower_mark_eV": -9.8, "upper_mark_eV": -2.9}, "Ga 4p": {"electrons_per_atom": 2.2, "centre_eV": -4.32, "lower_mark_eV": null, "upper_mark_eV": -1.3}, "P 3p": {"electrons_per_atom": 3.6, "centre_eV": -5.26, "lower_mark_eV": -8.1, "upper_mark_eV": -1.7}}, "states_at_the_fermi_level_per_eV_per_atom": 0.32, "mean_states_per_eV_per_atom_in_ranges_from_the_fermi_level": {"−1.5 to 0 eV": 0.42, "−0.3 to 0 eV": 0.32, "0 to 0.3 eV": 0.33, "0 to 1.5 eV": 0.36}, "shares_at_the_fermi_level_percent": {"Ni 3d": 56, "P 3p": 19, "Ga 4p": 12, "Ga 4s": 5, "the rest": 8}, "states_at_the_fermi_level_per_eV_per_atom_of_its_element": {"Ni 3d": 0.35, "Ga 4s": 0.062, "Ga 4p": 0.15, "P 3p": 0.25}}, "ground_state": {"method": "r²SCAN", "program": "our DFT code", "energy_above_hull_meV_per_atom": 17, "magnetic_order": "none"}, "notes_on_the_results": {"notes": ["Part of Ga 4p lies far down, among the s bands, which pull its lower mark down to −10.0 eV, so that isn't given as a value.", "Within 1.5 eV of the Fermi level the density of states, per eV and atom and averaged over about 0.1 eV, is highest (0.83) at the lower end of that range. Within 1.5 eV of the Fermi level it is lowest (0.30) at −0.35 eV."]}, "run_times": {"this_property": ["Our DFT code, r²SCAN single point with density of states (16 atoms, 245 k-points, 1,560-point k-mesh for the density of states): 75 s on 16 vCPUs (AMD EPYC)."]}}